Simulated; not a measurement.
{"formula": "Na3AgF7", "space_group": "Cm", "property": "altermagnetism and spin splitting", "method": {"name": "r²SCAN", "program": "dft", "known_error": "Its classing of a given order agreed with a second analysis for all 137 antiferromagnets in our tests, so it is as sure as the calculated order and structure."}, "notes": ["These values belong to the calculated collinear order, which may well not be the real one, and another order would have others.", "In the calculated order, spins are opposed in all of the Ag–Ag pairs at 5.43 Å and in none at 6.04 Å. The real crystal's pattern can be another.", "The remaining notes are on the crystal's structure and ground state.", "r²SCAN can choose the wrong magnetic order, or give one to a crystal that really has none."], "caution": "The crystal's structure or ground state is in some doubt; see the notes after the results.", "structure": {"cell": {"a": 7.947, "b": 7.407, "c": 6.041, "beta": 122.16}, "sites": [["Na", "2a", 0, 0, 0], ["Na", "4b", 0.0047, 0.2719, 0.5417], ["Ag", "2a", 0.4945, 0, 0.0344], ["F", "2a", 0.3409, 0, 0.233], ["F", "2a", 0.6682, 0, 0.8643], ["F", "2a", 1.0007, 0, 0.6465], ["F", "4b", 0.1387, 0.3028, 0.2743], ["F", "4b", 0.3546, 0.1932, 0.7882]], "relaxed_in": "r²SCAN", "starting_structure": "a calculated one from the Alexandria database"}, "values": {"is_altermagnet": false, "largest_spin_moment_within_a_sphere_μB": 0.4}, "ground_state": {"method": "r²SCAN", "program": "dft", "energy_above_hull_meV_per_atom": 36, "magnetic_order": "antiferromagnetic"}, "notes_on_the_results": {"notes": ["It isn't an altermagnet, since a translation takes one spin's atoms to the other's, which makes the two spins' bands the same at every k-point. None of the orders that were searched is one.", "The remaining notes are on the crystal's structure and ground state.", "Without a U, the gap in r²SCAN of a compound with moments on an open d shell can be several times too narrow."]}}